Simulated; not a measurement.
{"formula": "Mg5Pd3", "space_group": "P-62m", "property": "Bader charges", "method": {"name": "r²SCAN, with Bader's analysis of the density", "program": "our DFT code", "known_error": "In our tests on over 100 crystals, our DFT code's and VASP's mean charges of an element differed by 0.01 e in the median, and by about 0.3 e at most, in perchlorates, where our DFT code's match a calculation with all the electrons."}, "notes": ["A Bader charge is not an oxidation state: in a salt it's usually smaller, and in an alloy it also counts how the atoms share the space.", "Our own script averages the atoms' charges, and gives any maximum of the density on a bond between two like atoms of a non-metal or metalloid to those atoms.", "Electrons between the atoms, as in an electride, count as an atom's unless the density has a maximum there."], "values": {"mean_charges_e": {"Mg": 1.49, "Pd": -2.48}, "mean_basin_volumes_Å3": {"Mg": 6.7, "Pd": 34.6}}, "structure": {"cell": {"a": 7.364, "c": 2.923}, "sites": [["Mg", "2c", "1/3", "2/3", 0], ["Mg", "3f", 0.2412, 0, 0], ["Pd", "3g", 0.6228, 0, 0.5]], "relaxed_in": "r²SCAN", "starting_structure": "a calculated one from the Alexandria database"}, "ground_state": {"method": "r²SCAN", "program": "our DFT code", "energy_above_hull_meV_per_atom": 40, "magnetic_order": "none"}, "run_times": {"this_property": ["Our DFT code, r²SCAN single point with Bader charges (8 atoms, 833 k-points): 31 s on 4 vCPUs (Intel Xeon)."]}}